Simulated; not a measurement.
{"title": "The binding of Ti–O pairs in Al", "host": {"structure": "face-centred cubic", "space_group": "Fm-3m (225)", "sites_in_the_supercell": 108, "its_shortest_side_Å": 12.0}, "method": "Plane-wave PAW DFT in VASP 6.6.1, at 0 K and with no zero-point energy, in one periodic supercell of the ideal crystal. The learned potential PET-MAD proposed starts, and r²SCAN relaxed them. PBEsol and RPBE are single points on those structures, scaled to each one's own volume, and might themselves prefer others. r²SCAN is corrected to a denser k-mesh, on which the other two ran self-consistently. All three share r²SCAN's correction for elastic images. Relaxations were at a fixed lattice, at 420 eV on a 2×2×2 shifted mesh. The pairs' began shaken, and any symmetry that they nearly ended with was then made exact. The guests' values are from final single points at 500 eV, on a 4×4×4 shifted mesh in r²SCAN, with Gaussian smearing of 0.2 eV extrapolated to none. The denser mesh is 6×6×6 shifted, with r²SCAN's density held, so VASP warns of its stress and forces, which aren't used. The potential relaxed 35 placings of the pair, and r²SCAN 3 of those: the nearest few, and the potential's lowest. So a lower form, or a bound one further apart, can have been missed. Sites are compared without the correction for images, with a replaced atom going to the bulk. Alone, Ti was first relaxed without spin, and then given a starting moment in the final point. No lone moment over 0.15 μB lasted, and the pairs ran without spin. A run with spin began with a few cycles of PBEsol+U, which aren't meant to converge, so that its moments started full. No value has a U.", "definitions": "A binding energy is the total energy of the two lone guests' cells, less that of the pair's cell and the perfect one, so it's positive where they attract. It's corrected for each cell's elastic energy with its periodic images, by point dipoles in an anisotropic continuum, from r²SCAN's stresses and stiffness in all three methods. Each guest is on the site that r²SCAN found lowest for it alone, of those listed as tried, and may shift in a pair. Only the lowest place of each sort is given, and another, such as a second kind of void, can lie within 0.03 eV. The host lacks only the atoms that the guests replace. No further vacancy, antisite or third guest takes part, and nothing precipitates, though any of those may lie far lower. Spins are collinear, with no spin–orbit coupling. A relaxation volume is that by which the free crystal would swell, and a moment is that in the atom's own sphere. A guest's neighbours are the host's atoms up to 0.35 Å beyond its nearest. A lone guest's offset of under 0.1 Å from its site may only be left from a shaken start.", "lab_check": "Pairs of a substitutional and an interstitial guest missed our mark against measurements. For O with Ti, V and Ta in Nb, r²SCAN binds too weakly by 0.19, 0.14 and 0.24 eV (27, 25 and 80%), so its mean error is 37% of their mean binding, where the mark was 30%. The signs and the order are right. Those measurements (Lauf and Altstetter, Acta Metall. 27, 1979) rest on a model of trapping in alloys of a few per cent. No other host, and no interstitial but O, was checked.", "known_errors": "The cell's size is probably the largest error. Going from 108 to 256 atoms moved r²SCAN's binding energy of the closest pair by 0.004 eV (2%) for Al–Al in Cu and 0.005 (10%) for Cu–Cu in Al, but by 0.08 (48%) for Ti–O in Al, whose greatest fell by 0.06 (60%). So one of under about 0.1 eV may be the cell's, even where the methods agree. Relaxing at the coarser settings can leave 0.02 eV, which is 20% of a weak binding of 0.1 eV. In five cases, denser meshes moved r²SCAN's by up to 0.024 eV (at most 14% of a case's largest), and the other two methods', with the shared correction, by up to 0.04 (at most 42%). In two, a higher cutoff with harder datasets moved them by up to 0.008 eV (5%). Those tests moved a lone guest's relaxation volume by up to 1.3 Å³ (20%). A harder search with the same potential, from another seed, found no lower pair in 6 of 6 cases. All these tests were in Al or Cu, but for one of the self-consistent mesh in Mo. Halving the smearing moves a binding energy by 0.005 eV on average (5% of a weak one), and by up to 0.025. No second code has repeated these values.", "host's_volume_per_atom_Å³": {"r²SCAN": 15.85, "PBEsol": 16.19, "RPBE": 16.76}, "lone_guests_in_r²SCAN": {"Ti": {"site": "in place of Al", "neighbours_Å": "12 Al at 2.80", "off_its_site_Å": 0.0, "Bader_charge": 0.92, "moment_μB": 0.0, "relaxation_volume_Å³": 0.8, "principal_elastic_dipoles_eV": [0.5, 0.5, 0.5]}, "O": {"site": "between the sites", "other_sites_tried_eV_above_it": {"off-centre in a vacancy of Al": 0.64}, "neighbours_Å": "4 Al at 1.87", "Bader_charge": -1.86, "relaxation_volume_Å³": 8.4, "principal_elastic_dipoles_eV": [4.9, 4.9, 4.9]}}, "pairs": [{"distance_Å": 2.04, "binding_energy_eV": {"r²SCAN": -0.166, "PBEsol": -0.154, "RPBE": -0.161}, "of_which_the_corrections_eV": {"for_images": 0.005, "r²SCAN's_to_the_densest_mesh": 0.02}, "r²SCAN": {"shared_neighbours": 3, "host's_largest_move_Å": 0.16, "Ti": {"neighbours_Å": "3 Al at 2.75, 6 Al at 2.82, 3 Al at 3.03", "off_its_site_Å": 0.12, "Bader_charge": 1.05}, "O": {"neighbours_Å": "3 Al at 1.83", "Bader_charge": -1.77}}}, {"distance_Å": 3.48, "binding_energy_eV": {"r²SCAN": -0.083, "PBEsol": -0.068, "RPBE": -0.073}, "of_which_the_corrections_eV": {"for_images": 0.003, "r²SCAN's_to_the_densest_mesh": 0.007}, "r²SCAN": {"shared_neighbours": 2, "host's_largest_move_Å": 0.2, "Ti": {"neighbours_Å": "2 Al at 2.76, 3 Al at 2.78, 3 Al at 2.82, 4 Al at 2.83", "off_its_site_Å": 0.08, "Bader_charge": 0.9}, "O": {"neighbours_Å": "1 Al at 1.84, 1 Al at 1.86, 2 Al at 1.88", "Bader_charge": -1.86}}}, {"distance_Å": 4.33, "binding_energy_eV": {"r²SCAN": 0.096, "PBEsol": 0.093, "RPBE": 0.082}, "of_which_the_corrections_eV": {"for_images": 0.003, "r²SCAN's_to_the_densest_mesh": 0.017}, "r²SCAN": {"shared_neighbours": 1, "host's_largest_move_Å": 0.16, "Ti": {"neighbours_Å": "1 Al at 2.72, 5 Al at 2.80, 6 Al at 2.81", "off_its_site_Å": 0.01, "Bader_charge": 0.92}, "O": {"neighbours_Å": "3 Al at 1.87, 1 Al at 1.88", "Bader_charge": -1.86}}}], "greatest_binding_energy_of_these_eV": {"r²SCAN": 0.096, "PBEsol": 0.093, "RPBE": 0.082}, "the_methods'_agreement": {"the_closest_form": "repels in r²SCAN, PBEsol and RPBE", "each_method's_lowest_form": "attracts in r²SCAN, PBEsol and RPBE", "methods_that_prefer_another_form_than_r²SCAN's_by_over_0.02_eV": "none"}, "pairing_constant": {"about": "The number of pairs over the product of the lone guests' numbers, all three counted per host atom, in a dilute solution at equilibrium. It's summed over the listed forms that bind, each by its number of orientations, and has no vibrational or magnetic entropy, so it's good only to an order of magnitude at best. It's less sure where a lone guest rattles on its site, as F does in Cu, whose 24 orientations could as well count as one. The guests may not move fast enough to reach it.", "log10_at_100_°C": {"r²SCAN": 2.4, "PBEsol": 2.3, "RPBE": 2.2}, "log10_at_400_°C": {"r²SCAN": 1.8, "PBEsol": 1.8, "RPBE": 1.7}}, "atoms_near_r²SCAN's_lowest_pair_Å": "Ti 0.00 0.00 0.00; O -2.98 -1.02 -2.98; Al -1.92 0.11 -1.92; Al -1.90 -2.08 -4.08; Al -4.08 -2.08 -1.90; Al -4.07 0.06 -4.07; Al 1.98 0.00 1.98; Al 1.98 -1.98 0.00; Al 0.00 -1.98 1.98; Al 1.98 1.98 0.01; Al 0.01 1.98 1.98; Al -1.98 -0.01 1.99; Al 1.99 -0.01 -1.98; Al -1.98 2.00 0.03; Al -1.98 -1.99 0.03; Al 0.03 2.00 -1.98; Al 0.03 -1.99 -1.98; Al -1.99 -4.02 -1.99; Al -4.01 -0.01 0.03; Al 0.03 -0.01 -4.01; Al -1.99 2.00 -3.99; Al -3.99 2.00 -1.99; Al -3.99 -4.03 -3.99; Al -1.99 -0.01 -6.01; Al -6.01 -0.01 -1.99; Al -3.99 -2.01 -6.01; Al -6.01 -2.01 -3.99", "doubts": ["Some of these results are doubtful; see the notes after them."], "notes_on_the_results": {"doubts": ["r²SCAN's binding energy is still +0.10 eV in the farthest form, so further shells, and the guests' periodic images, may matter too."]}, "run_times": ["a reference's energy against its size, by r²SCAN in VASP (1 atoms): 53 s on 32 vCPUs (AMD EPYC).", "a reference's energy against its size, by PBEsol in VASP (1 atoms): 31 s on 32 vCPUs (AMD EPYC).", "a reference's energy against its size, by RPBE in VASP (1 atoms): 35 s on 32 vCPUs (AMD EPYC).", "a relaxation by r²SCAN at the quick settings, in VASP, 10 runs (108 to 109 atoms): 159 to 607 s each on 32 vCPUs (AMD EPYC, Intel Xeon).", "the strained host, for its stiffness, by r²SCAN in VASP, 6 runs (1 atoms): 191 to 357 s each on 32 vCPUs (AMD EPYC).", "tests of the perfect cell for a distortion and a moment, by r²SCAN in VASP (108 atoms): 1,274 s on 32 vCPUs (AMD EPYC).", "a single point by r²SCAN at the final settings, and on a denser mesh with its density held, in VASP, 7 runs (108 to 109 atoms): 702 to 5,428 s each on 32 vCPUs (AMD EPYC, Intel Xeon).", "a search with the learned potential PET-MAD, 6 runs: 35 to 223 s each on 8 vCPUs (AMD EPYC, Intel Xeon).", "a single point by PBEsol at the final settings, in VASP, 6 runs (108 to 109 atoms): 220 to 2,805 s each on 32 vCPUs (AMD EPYC, Intel Xeon).", "a single point by RPBE at the final settings, in VASP, 6 runs (108 to 109 atoms): 363 to 2,718 s each on 32 vCPUs (AMD EPYC, Intel Xeon)."]}